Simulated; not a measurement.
{"formula": "LiCuVO4", "space_group": "Imma", "property": "the electronic and static permittivities, Born charges and optical vibrations at Γ", "method": {"name": "the dielectric response, starting from the crystal as relaxed in LDA", "program": "our DFT code", "as_run": ["Our DFT code calculated the response to a field and the vibrations at Γ by perturbation theory in LDA, for the relaxed crystal, in its magnetic order and averaged over that order's domains."], "in_general": "Perturbation theory gives the electronic permittivity and, except in most magnets, the Born charges. Where it can't take the ground state's functional, another stands in. Harmonic vibrations give the ions' part. Against measurements, r²SCAN's electronic permittivity was typically 5% off (HSE06's 2%), at worst 31% high or 66% low, and the top frequency 3%. Across 120 crystals, r²SCAN's static permittivity was typically 4% off below 20, and 21% above. Our DFT code gives the electrons' response and force constants. A repeat uses VASP. Our own scripts take slopes where runs give only forces or Berry phases, impose symmetry and sum rules, find the modes, and apply Gonze and Lee's formulas.", "caveats": ["In our tests r²SCAN's ε∞ was 7% above measurement in GaAs, but 29% in Cu₂O, whose band edge has d states."]}, "notes": ["Our DFT code calculated the response to a field and the vibrations at Γ by perturbation theory in LDA, for the relaxed crystal, in its magnetic order and averaged over that order's domains."], "caution": "Some of these results are doubtful; see the notes after them.", "values": {"electronic_permittivity": null, "static_permittivity": null, "refractive_index": null, "birefringence": null, "lowest_optical_vibration_at_Γ_in_cm⁻¹": null, "highest_vibration_at_Γ_without_the_longitudinal_shift_in_cm⁻¹": null, "highest_vibration_at_Γ_with_the_longitudinal_shift_in_cm⁻¹": null}, "structure": {"cell": {"a": 5.586, "b": 5.645, "c": 8.517}, "sites": [["Li", "4c", 0.25, 0.25, 0.25], ["Cu", "4a", 0, 0, 0], ["V", "4e", 0, 0.25, 0.6151], ["O", "8h", 0, 0.0111, 0.7289], ["O", "8i", 0.2341, 0.25, 0.0011]], "relaxed_in": "LDA", "starting_structure": "a measured one from the Crystallography Open Database"}, "notes_on_the_results": {"notes": ["This tool's values are printed only as calculated, and are too unsure to count as results. In LDA the least direct gap is only 0.26 eV, under our limit of 0.3 eV, below which the response to a field may not be converged.", "Electronic permittivity ε∞, with the ions held: 9.27 along a, 14.77 along b and 6.13 along c, with a mean of 10.06. Well below the gap and above the vibrations, the mean gives a refractive index of 3.172, and the birefringence is 1.367. In LDA, whose gaps are usually too narrow, the least direct gap is only 0.26 eV, so the index and the figures that follow from it may be too large. In our tests r²SCAN's ε∞ was 7% above measurement in GaAs, but 29% in Cu₂O, whose band edge has d states.", "Born charges in e, as means over directions: Li +1.33 (principal values +0.89, +1.48 and +1.63), Cu +1.93 (principal values +1.24, +2.06 and +2.49), V +4.00 (principal values +3.14, +3.52 and +5.36), O1 −1.64 (principal values −3.02, −0.98 and −0.91), O2 −2.00 (principal values −3.95, −1.27 and −0.77).", "Static permittivity, with the ions free and the cell held: 15.3 along a, 20.2 along b and 14.7 along c, with a mean of 16.8. Of the 6.69 that the ions add to the mean, 1.38 comes from the vibration at 644 cm⁻¹ (kinetic energy 70% O and 29% V), 1.35 from that at 145 cm⁻¹ (62% Cu, 19% O and 17% V) and 1.15 from that at 302 cm⁻¹ (78% Li and 15% O). The polar vibrations' mean frequency, weighted by what each adds and taken over inverse squares, is 256 cm⁻¹. That leaves out those under 145 cm⁻¹, which together add only 0.08.", "Optical vibrations at Γ, without the longitudinal shift, run from 107 to 879 cm⁻¹, and number 39. The lowest one's kinetic energy is 98% Cu, and the highest one's 85% O and 15% V. With the field that a long polar wave brings, the highest frequency in any direction is 906 cm⁻¹, and that vibration's kinetic energy is 80% O and 20% V."], "on_the_method": {"caveats": ["This tool's values are printed only as calculated, and are too unsure to count as results.", "In LDA, whose gaps are usually too narrow, the least direct gap is only 0.26 eV, so the index and the figures that follow from it may be too large."]}}, "run_times": {"this_calculation": ["Our DFT code, LDA DFPT Γ-point phonons, permittivity and Born charges with their ground state (28 atoms, 150 k-points, 600-point k-mesh for the field's response in a reduced basis, spin-polarised): 52 min on 32 vCPUs (AMD EPYC)."]}}